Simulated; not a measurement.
{"formula": "MnPtSn", "space_group": "F-43m", "property": "surface energy and work function", "of": {"face": "(1 0 0)", "terminations": ["Pt, with MnSn at 1.55 Å beneath it as cut", "MnSn, with Pt at 1.55 Å beneath it as cut"]}, "method": {"name": "r²SCAN on a slab", "program": "dft", "known_error": "In our r²SCAN tests on four faces of Fe and Ni, work functions were 0.25 to 1.0 eV too low, and Fe's mean surface energy matched measurement; other magnets' are untested."}, "notes": ["The slab was started in the crystal's magnetic order, and no other was tried at the face.", "The surface stress is rough: in our test on one face of a metal, it went from 0.8 to 1.9 N/m with the mesh and the thickness.", "The moments are sizes, for each element's outermost atoms, however deep those lie. Each is within a sphere whose radius is about 0.4 of its atom's shortest bond, so a change in that bond at the face changes the value by that alone.", "The cut breaks 10.4 Mn–Pt (2.69 Å), 10.4 Mn–Sn (3.10 Å) and 10.4 Pt–Sn (2.69 Å) bonds per nm², for the two new faces together.", "The slab's two sides differ, so its energy and stress are their means, and any pair of numbers is in the order of the terminations.", "The slab is bare and stoichiometric. A learned potential (PET-OMat) chose its cut and starting positions, from which r²SCAN relaxed it, with its middle held. A reconstruction may have been missed, and no other thickness was tried.", "The values leave out spin–orbit coupling.", "The remaining notes are on the crystal's structure and ground state.", "r²SCAN can give a metal moments that are too large, or that the real one lacks, and can choose the wrong order.", "r²SCAN's large moments on Mn made several metals' volumes over 5% too large in our tests."], "caution": "The crystal's structure or ground state is in some doubt; see the notes after the results.", "structure": {"cell": {"a": 6.206}, "sites": [["Mn", "4a", 0, 0, 0], ["Pt", "4c", 0.25, 0.25, 0.25], ["Sn", "4b", 0.5, 0.5, 0.5]], "relaxed_in": "r²SCAN", "starting_structure": "a measured one from the Crystallography Open Database", "slab": {"atoms": 12, "thickness_A": 12.4, "surface_cell": {"a": 4.39, "b": 4.39, "gamma": 90.0}}}, "values": {"mean_surface_energy_J_per_m2": 1.43, "work_function_eV": [4.51, 4.1], "mean_tensile_surface_stress_averaged_over_directions_N_per_m": 0.7, "outer_atoms_move_out_from_slab_middle_A": [{"Pt": -0.17}, {"Mn": -0.09, "Sn": 0.03}], "moment_within_spheres_of_topmost_atoms_μB": [{"Mn": 4.14}, {"Mn": 4.22}], "their_moment_within_spheres_in_the_crystal_μB": [{"Mn": 4.08}, {"Mn": 4.08}]}, "ground_state": {"method": "r²SCAN", "program": "dft", "energy_above_hull_meV_per_atom": 0, "magnetic_order": "ferromagnetic"}, "notes_on_the_results": {"notes": ["Another cut of this face gives 1.37 J/m².", "The remaining notes are on the crystal's structure and ground state.", "Learned potentials relaxed some other structures of this formula and put them higher, and DFT didn't calculate them, so one may still be lower."]}, "run_times": {"this_property": ["The learned potential PET-OMat, first guess at the structure, which DFT may not use (3 atoms): 10 s on 4 vCPUs (AMD EPYC).", "The learned potential PET-OMat, screening and relaxations of candidate slabs, 3 runs (at most 96 atoms): from 25 s (1 face) to 2.0 min (7 faces) on 16 vCPUs (AMD EPYC), summing to 3.0 min.", "r²SCAN relaxation in a fixed cell, 4 runs (spin-polarised, cell with vacuum): from 25 s (12 atoms, 81 k-points, 4 steps) to 58 s (24 atoms, 36 k-points, 5 steps) on 16 vCPUs (AMD EPYC), summing to 2.6 min.", "r²SCAN single point, 5 runs (spin-polarised): from 26 s (12 atoms, 169 k-points, cell with vacuum) to 64 s (15 atoms, 117 k-points, cell with vacuum) on 16 vCPUs (AMD EPYC), summing to 3.6 min.", "r²SCAN single point, 3 runs (3 atoms, spin-polarised): from 96 s (3,211 k-points) to 2.9 min (3,510 k-points) on 4 vCPUs (AMD EPYC), summing to 6.2 min.", "Together these used 2.8 vCPU-hours.", "These runs were for 4 cuts of its faces together."]}}